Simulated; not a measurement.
{"material": "AlN with Sc on 12.5% of the cation sites, stress-free", "series": ["AlN with n Sc on cation sites, in a cell of 48 formula units, stress-free: the number n changes"], "method": "Plane-wave PAW DFT in our DFT code, with static nuclei, in a neutral periodic cell of 48 formula units, Al42Sc6N48. Structures were searched with the learned potential PET-MAD, which also proposed the steps, and relaxed on r²SCAN+rVV10's forces at the k-point (¼, ¼, ¼). Values in r²SCAN, PBEsol and LDA are each relaxed again in that functional, on its own lattice, and HSE06's are single points on the r²SCAN+rVV10 structures. Energies, gaps and charges are taken on four k-points that include Γ, after a search for lower electronic states, which also tries spin in the main method, and in the others if the gap is narrow. A gap is between the last filled and the first empty level there, a defect's included. The smooth cutoff is centred at 570 eV, or 510 eV in HSE06. The cell's size and c/a are free, and it keeps its hexagonal or cubic shape. The cations are in one fixed quasi-random arrangement. Coordinations are Hoppe's effective ones, with their weighted bond lengths. The layered structure is the wurtzite's own cell, relaxed with each column's mean buckling held at zero, so it needn't be a minimum. Rock salt and zinc blende have a quasi-random arrangement of their own. Two cells' levels are lined up by the mean electrostatic potential at their N atoms. There is no vibrational, surface or interface energy.", "known_errors": ["The checks against measurements give mean differences, for r²SCAN+rVV10 unless another method is named. Our marks were set beforehand. A value's is in brackets, and changes between compositions or stresses have to be within 50% of their size, with 80% going the right way.", "The lattice constant a, against AlScN and GaScN films: 0.8% off on 13 values (mark 1%); the changes are 31% off; 9 of 9 go the right way. This met our marks.", "The ratio c/a, against AlScN, AlBN, GaScN and ZnMgO films: 0.9% off on 20 values (mark 1.5%); the changes are 33% off; 12 of 12 go the right way. This met our marks.", "The HSE06 gap, against AlScN, AlBN, AlYN and ZnMgO films: 12% off on 13 values (mark 10%); the changes are 39% off; 7 of 8 go the right way. This missed our marks.", "The dopant's share past which rock salt is lower than wurtzite, against where it first appears in films: 33% off on 4 values (mark 25%). This missed our marks. It's 49% against 35 to 40% in AlScN, 37% against 58% in ZnMgO, and 19% against 30% in AlCrN.", "Other dopants weren't checked, nor the effects of vacancies or strain.", "VASP's r²SCAN+rVV10 differs by 1% on 7 energies (of 339 meV per formula unit on average).", "In undoped crystals, on 33 energies (of 350 meV per formula unit on average), the differences from the RPA are 3% for r²SCAN+rVV10, 5% for r²SCAN, 9% for PBEsol, 6% for LDA and 4% for HSE06.", "A doped cell's stress-free phases are searched twice, the second time harder. So a lower form may remain.", "Another quasi-random arrangement of the dopants changed 36 energies between phases by 5% on average, and 27 meV per formula unit at most."], "energy_over_the_wurtzite_phase_meV_per_formula_unit": {"layered hexagonal (held flat)": {"r²SCAN+rVV10": 154.9, "r²SCAN": 165.5, "PBEsol": 118.8, "LDA": 112.0, "HSE06": 153.3, "methods_agree_on_the_sign": "yes"}, "rock salt": {"r²SCAN+rVV10": 228.1, "r²SCAN": 271.3, "PBEsol": 138.7, "LDA": 120.9, "HSE06": 223.8, "methods_agree_on_the_sign": "yes"}, "zinc blende": {"r²SCAN+rVV10": 67.2, "r²SCAN": 67.0, "PBEsol": 63.0, "LDA": 64.6, "HSE06": 71.5, "methods_agree_on_the_sign": "yes"}}, "lowest_of_these": {"r²SCAN+rVV10": "wurtzite", "r²SCAN": "wurtzite", "PBEsol": "wurtzite", "LDA": "wurtzite", "HSE06": "wurtzite"}, "changes": {"from": "AlN, stress-free", "the layered hexagonal (held flat) phase's energy over the wurtzite phase's, in meV per formula unit": {"r²SCAN+rVV10": -62.5, "r²SCAN": -61.9, "PBEsol": -65.9, "LDA": -69.2, "HSE06": -62.6, "methods_agree_on_the_sign": "yes"}, "the rock salt phase's energy over the wurtzite phase's, in meV per formula unit": {"r²SCAN+rVV10": -72.8, "r²SCAN": -70.9, "PBEsol": -70.0, "LDA": -73.1, "HSE06": -66.6, "methods_agree_on_the_sign": "yes"}, "the zinc blende phase's energy over the wurtzite phase's, in meV per formula unit": {"r²SCAN+rVV10": 19.3, "r²SCAN": 18.7, "PBEsol": 18.5, "LDA": 19.5, "HSE06": 19.2, "methods_agree_on_the_sign": "yes"}, "the wurtzite phase's gap, in eV": {"r²SCAN+rVV10": -0.32, "r²SCAN": -0.31, "PBEsol": -0.14, "LDA": -0.41, "HSE06": -0.22, "methods_agree_on_the_sign": "yes"}, "the wurtzite phase's last filled and first empty levels, in eV": {"HSE06": [-0.05, -0.27]}}, "phases": {"wurtzite": {"search": "PET-MAD relaxed 51 starts, of which 51 kept this phase, and r²SCAN+rVV10 refined 2.", "r²SCAN+rVV10": {"a_A": 3.16, "c_A": 4.995, "c_over_a": 1.581, "mean_u": 0.3854, "least_and_most_buckling_of_a_column_A": [0.48, 0.62], "volume_per_cation_site_A3": 21.6, "by_element": {"Al": {"coordination": 4.0, "bond_A": 1.897, "bader_charge_e": 2.5}, "Sc": {"coordination": 4.0, "bond_A": 2.056, "bader_charge_e": 1.89}, "N": {"coordination": 3.9, "bond_A": 1.909, "bader_charge_e": -2.42}}}, "r²SCAN": {"a_A": 3.164, "c_A": 5.004}, "PBEsol": {"a_A": 3.168, "c_A": 4.999}, "LDA": {"a_A": 3.143, "c_A": 4.956}, "gap_eV": {"r²SCAN+rVV10": 4.57, "r²SCAN": 4.59, "PBEsol": 3.97, "LDA": 4.01, "HSE06": 5.41}}, "layered hexagonal (held flat)": {"r²SCAN+rVV10": {"a_A": 3.344, "c_A": 4.184, "c_over_a": 1.251, "mean_u": 0.5, "least_and_most_buckling_of_a_column_A": [0.0, 0.0], "volume_per_cation_site_A3": 20.26, "by_element": {"Al": {"coordination": 4.7, "bond_A": 1.958, "bader_charge_e": 2.52}, "Sc": {"coordination": 4.9, "bond_A": 2.089, "bader_charge_e": 1.88}, "N": {"coordination": 4.7, "bond_A": 1.97, "bader_charge_e": -2.44}}}, "r²SCAN": {"a_A": 3.348, "c_A": 4.19}, "PBEsol": {"a_A": 3.354, "c_A": 4.183}, "LDA": {"a_A": 3.329, "c_A": 4.143}, "gap_eV": {"r²SCAN+rVV10": 2.93, "r²SCAN": 2.95, "PBEsol": 2.5, "LDA": 2.47, "HSE06": 3.85}, "last_filled_and_first_empty_levels'_shifts_from_the_wurtzite_phase_eV": {"HSE06": [1.27, -0.28]}}, "rock salt": {"search": "PET-MAD relaxed 51 starts, of which 51 kept this phase, and r²SCAN+rVV10 refined 2.", "r²SCAN+rVV10": {"a_A": 4.104, "volume_per_cation_site_A3": 17.28, "by_element": {"Al": {"coordination": 5.9, "bond_A": 2.037, "bader_charge_e": 2.54}, "Sc": {"coordination": 6.0, "bond_A": 2.133, "bader_charge_e": 1.9}, "N": {"coordination": 5.9, "bond_A": 2.047, "bader_charge_e": -2.46}}}, "r²SCAN": {"a_A": 4.109}, "PBEsol": {"a_A": 4.11}, "LDA": {"a_A": 4.076}, "gap_eV": {"r²SCAN+rVV10": 3.06, "r²SCAN": 3.07, "PBEsol": 2.52, "LDA": 2.48, "HSE06": 3.93}, "last_filled_and_first_empty_levels'_shifts_from_the_wurtzite_phase_eV": {"HSE06": [1.04, -0.44]}}, "zinc blende": {"search": "PET-MAD relaxed 51 starts, of which 51 kept this phase, and r²SCAN+rVV10 refined 2.", "r²SCAN+rVV10": {"a_A": 4.428, "volume_per_cation_site_A3": 21.7, "by_element": {"Al": {"coordination": 4.0, "bond_A": 1.899, "bader_charge_e": 2.49}, "Sc": {"coordination": 4.0, "bond_A": 2.056, "bader_charge_e": 1.87}, "N": {"coordination": 3.9, "bond_A": 1.911, "bader_charge_e": -2.41}}}, "r²SCAN": {"a_A": 4.433}, "PBEsol": {"a_A": 4.436}, "LDA": {"a_A": 4.4}, "gap_eV": {"r²SCAN+rVV10": 3.72, "r²SCAN": 3.75, "PBEsol": 3.13, "LDA": 3.16, "HSE06": 4.44}, "last_filled_and_first_empty_levels'_shifts_from_the_wurtzite_phase_eV": {"HSE06": [-0.24, -1.21]}}}, "r²SCAN+rVV10_structure_of_the_wurtzite_phase": {"cell_A": [[9.48, 0.0, 0.0], [0.0, 10.947, 0.0], [0.0, 0.0, 9.991]], "fractional_positions": {"Al": "0.9995 0.0009 0.0005; 0.1653 0.2494 0.9996; 0.0010 0.1629 0.2505; 0.1627 0.4153 0.2482; 0.9953 0.9999 0.5012; 0.1607 0.2504 0.5006; 0.9986 0.1663 0.7507; 0.1628 0.4130 0.7525; 0.0031 0.5026 0.9970; 0.1651 0.7505 0.0037; 0.0049 0.6697 0.2505; 0.1632 0.9174 0.2478; 0.9962 0.4995 0.5051; 0.1583 0.7545 0.4986; 0.9974 0.6681 0.7503; 0.1611 0.9191 0.7537; 0.3325 0.0003 0.0018; 0.5000 0.2473 0.0032; 0.3306 0.1705 0.2483; 0.5029 0.4103 0.2512; 0.5046 0.2453 0.4978; 0.3308 0.1624 0.7527; 0.3325 0.4991 0.0097; 0.4975 0.7526 0.0004; 0.3306 0.6740 0.2509; 0.5004 0.9196 0.2482; 0.5074 0.7543 0.5022; 0.5034 0.9200 0.7532; 0.6677 0.9995 0.0003; 0.8333 0.2456 0.9981; 0.6672 0.1607 0.2500; 0.6723 0.9985 0.5009; 0.8328 0.2483 0.5035; 0.6680 0.1619 0.7507; 0.8367 0.4166 0.7529; 0.6653 0.4989 0.9978; 0.8381 0.7530 0.9987; 0.8372 0.9190 0.2501; 0.6737 0.5006 0.5061; 0.8348 0.7505 0.5032; 0.6727 0.6714 0.7530; 0.8349 0.9175 0.7508", "Sc": "0.3325 0.0004 0.4936; 0.5002 0.4108 0.7454; 0.3304 0.4986 0.4808; 0.3298 0.6700 0.7447; 0.8375 0.4124 0.2458; 0.6665 0.6704 0.2437", "N": "0.0012 0.0010 0.1898; 0.1636 0.2503 0.1894; 0.9974 0.1644 0.4424; 0.1460 0.4098 0.4356; 0.9980 0.0026 0.6923; 0.1648 0.2474 0.6928; 0.0006 0.1660 0.9403; 0.1681 0.4158 0.9440; 0.0126 0.5092 0.1843; 0.1666 0.7529 0.1929; 0.9979 0.6639 0.4421; 0.1505 0.9145 0.4357; 0.0008 0.5004 0.6965; 0.1504 0.7595 0.6872; 0.0013 0.6680 0.9396; 0.1656 0.9165 0.9451; 0.3315 0.0030 0.1969; 0.5008 0.2453 0.1931; 0.3308 0.1821 0.4367; 0.5189 0.4094 0.4436; 0.3309 0.9963 0.7024; 0.4997 0.2309 0.6868; 0.3324 0.1666 0.9442; 0.4967 0.4147 0.9532; 0.3340 0.4997 0.2080; 0.4867 0.7593 0.1876; 0.3333 0.6855 0.4440; 0.5155 0.9141 0.4366; 0.3200 0.4930 0.6859; 0.5139 0.7580 0.6918; 0.3318 0.6648 0.9539; 0.5000 0.9184 0.9436; 0.6678 0.9969 0.1900; 0.8337 0.2334 0.1867; 0.6702 0.1628 0.4409; 0.8340 0.4146 0.4540; 0.6703 0.9989 0.6921; 0.8320 0.2498 0.6952; 0.6654 0.1655 0.9412; 0.8349 0.4152 0.9463; 0.6570 0.4936 0.1845; 0.8489 0.7578 0.1870; 0.6694 0.6653 0.4516; 0.8342 0.9151 0.4417; 0.6794 0.5074 0.6963; 0.8356 0.7529 0.6941; 0.6677 0.6688 0.9476; 0.8340 0.9184 0.9409"}}, "run_times": ["one phase's search with PET-MAD, and its r²SCAN+rVV10 relaxations in our DFT code, 3 runs (96 atoms): 106 to 158 s each on 4 vCPUs (AMD EPYC).", "one phase's search with PET-MAD, and its r²SCAN+rVV10 relaxations in our DFT code, 3 runs (96 atoms): 100 to 128 s each on 8 vCPUs (AMD EPYC).", "one route's r²SCAN+rVV10 relaxations and elastic bands in our DFT code, with starts and steps from PET-MAD (96 atoms): 644 s on 4 vCPUs (AMD EPYC).", "r²SCAN+rVV10 single points in our DFT code, with a search for lower electronic states and Bader charges (96 atoms): 372 s on 16 vCPUs (Intel Xeon).", "the phases, bands and saddle relaxed again in r²SCAN, in our DFT code, with steps from PET-MAD (96 atoms): 430 s on 8 vCPUs (AMD EPYC).", "r²SCAN single points in our DFT code, with a search for lower electronic states (96 atoms): 107 s on 16 vCPUs (AMD EPYC).", "the phases, bands and saddle relaxed again in PBEsol, in our DFT code, with steps from PET-MAD (96 atoms): 340 s on 8 vCPUs (AMD EPYC).", "PBEsol single points in our DFT code, with a search for lower electronic states (96 atoms): 29 s on 16 vCPUs (AMD EPYC).", "the phases, bands and saddle relaxed again in LDA, in our DFT code, with steps from PET-MAD (96 atoms): 235 s on 8 vCPUs (AMD EPYC).", "LDA single points in our DFT code, with a search for lower electronic states (96 atoms): 24 s on 16 vCPUs (AMD EPYC).", "HSE06 single points in our DFT code, with a search for lower electronic states (96 atoms): 30 s on one H200."]}